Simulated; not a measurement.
{"formula": "NaMgSbCl6", "space_group": "P-31c", "property": "orbital make-up of the electronic states", "method": {"name": "r²SCAN+rVV10, with Löwdin's projections of the states", "program": "our DFT code", "known_error": "In our tests on 61 crystals, our DFT code and VASP agreed within 0.05 eV on a centre and 1 point on a share nine times in ten, but another choice of orbitals often changes a share by 10 to 60% of itself, and typically moves a centre by 0.1 eV, or by 0.3 for an early metal's d and 0.7 for a metal's p."}, "notes": ["Our DFT code projects the states on free atoms' orbitals, made orthogonal by Löwdin's method, and our own script averages over energy, so counts and shares are approximate.", "A shell's centre is the mean energy of the middle 80% of its filled states, over all its element's atoms, and its marks are the means around their 10% and 90% points. Its count includes its share of the bonds, so a formally empty shell has one too.", "Energies are from the valence-band top, and states are counted down to −17 eV. A shell may have gaps between its marks, so its centre is a mean and needn't be a level. Weight in a distant band can pull a mark far out, and the centre too.", "The shares of the highest filled and the lowest empty state are means over any states that are degenerate with them. Those within 0.3 eV can differ, since a flatter band nearby can outweigh that state.", "The rest of the states lies in shells that aren't named, such as most elements' outer s, or in no orbital, as between the atoms. Most metals' empty p shells aren't projected on, so their neighbours' counts and shares take in part of that weight.", "These states are calculated without spin–orbit coupling, which would split Sb 5p.", "The remaining notes are on the crystal's structure and ground state.", "The gap of a halide in r²SCAN+rVV10 is typically 25 to 35% too narrow, by our tests.", "With spin–orbit coupling a gap in r²SCAN+rVV10 is usually too narrow, so it needn't be nearer the real one than the gap without."], "values": {"filled_shells": {"Sb 5s": {"electrons_per_atom": 2.0, "centre_eV": -6.88, "lower_mark_eV": -11.6, "upper_mark_eV": 0.0}, "Sb 5p": {"electrons_per_atom": 1.9, "centre_eV": null, "lower_mark_eV": null, "upper_mark_eV": -3.2}, "Cl 3p": {"electrons_per_atom": 5.6, "centre_eV": -2.34, "lower_mark_eV": -4.0, "upper_mark_eV": -1.1}}, "shares_within_0.3_eV_of_the_valence_band_top_percent": {"Cl 3p": 75, "Sb 5s": 23, "the rest": 2}, "shares_within_0.3_eV_of_the_conduction_band_bottom_percent": {"Sb 5p": 64, "Cl 3p": 25, "the rest": 11}, "shares_of_the_highest_filled_state_percent": {"Cl 3p": 76, "Sb 5s": 22, "the rest": 2}, "shares_of_the_lowest_empty_state_percent": {"Sb 5p": 61, "Cl 3p": 22, "the rest": 18}}, "structure": {"cell": {"a": 6.594, "c": 12.022}, "sites": [["Na", "2b", 0, 0, 0], ["Mg", "2c", "1/3", "2/3", 0.25], ["Sb", "2d", "2/3", "1/3", 0.25], ["Cl", "12i", 0.0187, 0.3621, 0.1296]], "relaxed_in": "r²SCAN+rVV10", "starting_structure": "a calculated one from the Alexandria database"}, "ground_state": {"method": "r²SCAN+rVV10", "program": "our DFT code", "energy_above_hull_meV_per_atom": 27, "magnetic_order": "none"}, "notes_on_the_results": {"notes": ["Part of Sb 5p lies far down, among the s bands, which pull its lower mark down to −14.6 eV, and can pull its centre too, which comes out at −5.25 eV, so neither is given as a value."]}, "run_times": {"this_property": ["Our DFT code, r²SCAN+rVV10 single point with density of states (18 atoms, 75 k-points, 500-point k-mesh for the density of states): 35 s on 16 vCPUs (Intel Xeon)."]}}